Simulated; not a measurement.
{"formula": "LaInSn6", "space_group": "P4/mmm", "property": "electric field gradients and quadrupole couplings", "method": {"name": "r²SCAN", "program": "dft", "known_error": "In our tests on 74 crystals, 83 quadrupole couplings of various elements lay typically 10% from the measured ones, and within 25% four times in five, though small ones can be far off."}, "notes": ["The gradients are for atoms at rest. Vzz is the tensor's principal value of largest size. A coupling is the size of eQVzz/h, for the isotope's tabulated quadrupole moment Q (Stone, IAEA, INDC(NDS)-0833, 2021). A site's number counts its element's sites in the structure's order.", "Spin–orbit coupling is left out, which can move the gradients at and beside In and Sn. In our tests it moved some heavy elements' by next to nothing, and Bi's in Bi₂Se₃ by over half.", "The remaining notes are on the crystal's structure and ground state.", "r²SCAN puts grey tin, the reference for Sn, about 0.1 eV per atom too far below white tin, the metal (against the real difference in Mehl et al., arXiv:2010.07168). So a metal's formation energy can be about 0.1 eV too high for each Sn atom, as our fit to measured intermetallics also finds, with a wide scatter. That changes its energy above the hull only where elemental Sn is a competing phase."], "caution": "Some of these results are doubtful; see the notes after them.", "values": {"sites": {"La": {"Vzz_1e21_V_per_m2": 2.68, "asymmetry": 0.0, "isotope": "139La", "quadrupole_coupling_size_MHz": 13.4, "highest_NQR_line_MHz": 2.86}, "In": {"Vzz_1e21_V_per_m2": -2.5, "asymmetry": 0.0, "Vzz_axis": "along c", "isotope": "115In", "quadrupole_coupling_size_MHz": 46.6, "highest_NQR_line_MHz": 7.76}, "Sn1": {"Vzz_1e21_V_per_m2": -21.8, "asymmetry": 0.19}, "Sn2": {"Vzz_1e21_V_per_m2": 8.57, "asymmetry": 0.72}}}, "structure": {"cell": {"a": 6.889, "c": 4.605}, "sites": [["La", "1a", 0, 0, 0], ["In", "1c", 0.5, 0.5, 0], ["Sn", "2f", 0, 0.5, 0], ["Sn", "4k", 0.2665, 0.2665, 0.5]], "relaxed_in": "r²SCAN", "starting_structure": "a calculated one from the Alexandria database"}, "ground_state": {"method": "r²SCAN", "program": "dft", "energy_above_hull_meV_per_atom": 119, "magnetic_order": "none"}, "notes_on_the_results": {"notes": ["By Löwdin's projections, In's p orbital along the axis of Vzz holds 0.56 electrons, and the two across it 0.53 each on average. These counts move charge from anions to cations, so they compare only between sites with like neighbours, and to about 0.03 electron. In our tests an imbalance of under 0.2 electron followed the gradient poorly.", "At La, Sn1 and Sn2, a coarser mesh of k-points may change the gradient by up to a quarter, or by 0.04 × 10²¹ V/m² where it is small."]}, "run_times": {"this_property": ["r²SCAN single point with electric field gradients (8 atoms, 1,782 k-points): 16 s on 16 vCPUs (AMD EPYC).", "r²SCAN single point with electric field gradients (8 atoms, 882 k-points): 30 s on 4 vCPUs (AMD EPYC).", "r²SCAN single point (8 atoms, 400 k-points): 22 s on 4 vCPUs (AMD EPYC).", "Together these used 7.7 vCPU-minutes."]}}